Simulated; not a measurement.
{"formula": "GaAs", "space_group": "F-43m", "property": "point defect", "of": {"defect": "Ba on Ga's site"}, "method": {"name": "DD-RSH-CAM supercell at one k-point, with the atoms relaxed from where r²SCAN left them after a search in PBEsol, and corrected for its size, with r²SCAN's changes of energy in a larger supercell of 128 atoms", "program": "VASP 6.6.1, with our DFT code for the band gap and the permittivities, and pydefect 0.10.1 for the correction", "known_error": "This sort of defect wasn't checked systematically, but donors' levels deeper than 0.1 eV were 0.4 eV from measured ones on average, and anion vacancies' 0.2 eV; those tests had no larger supercell and no relaxation in the hybrid. This method failed a later check on impurities of many sorts, though it would have passed without the cases in Ge. It missed 6 of 24 measured levels, and we allowed at most a fifth. With each missed one put at a band edge, it was off by 19% of the gap on average, and a guess of mid-gap by 28%. That leaves out 82 more, which it hadn't settled or hadn't been run for. Of the 17 in hosts other than Ge it missed 3, and was off by 14%, against that guess's 25%."}, "notes": ["Charges from +1 to −1 were calculated, in a supercell of 54 atoms whose images lie 12.0 Å apart. There, at one mean-value k-point, away from Γ, VASP relaxed ten defect structures with PBEsol, and then, with r²SCAN, the best at each charge that the defect held. A relaxation stops, often at its first step in the second functional, once it is predicted to gain under 4 meV more in the first or 8 meV in the second, and that gain is counted. One that runs out of steps may have up to 50 meV left. The size correction (after Kumagai and Oba) uses a static permittivity of 13.6."], "caution": "Some of these results are doubtful; see the notes after them.", "values": {"host_band_gap_eV": 1.53, "stable_charges": [1, 0, -1], "transition_levels": [{"charges": "+1/0", "above_valence_band_eV": 0.45, "below_conduction_band_eV": 1.07}, {"charges": "0/-1", "above_valence_band_eV": 0.75, "below_conduction_band_eV": 0.78}], "capture_of_a_carrier": {"charge_before": 0, "captures": "electron", "zero_phonon_line_eV": 0.78, "relaxation_energy_eV": 0.35, "mean_phonon_energy_meV": 19, "huang_rhys_factor": null, "classical_barrier_to_nonradiative_capture_eV": 0.13, "emission_peak_if_radiative_eV": 0.43, "emission_width_at_300_K_eV": 0.32}}, "structure": {"cell": {"a": 5.666}, "sites": [["Ga", "4a", 0, 0, 0], ["As", "4c", 0.25, 0.25, 0.25]], "relaxed_in": "r²SCAN", "starting_structure": "a measured one from the Crystallography Open Database"}, "ground_state": {"method": "r²SCAN", "program": "our DFT code", "energy_above_hull_meV_per_atom": 0, "magnetic_order": "none"}, "notes_on_the_results": {"notes": ["VASP then relaxed the perfect cell and three of the defect's structures in DD-RSH-CAM, on the same lattice. The perfect cell's atoms hardly moved. The valence-band top is the perfect cell's highest level, moved by r²SCAN's step from its k-point to the true top, and the gap of 1.5 eV is DD-RSH-CAM's by our DFT code. DD-RSH-CAM's share of exact exchange falls from 100% at short range to 9% at long range, which is the inverse of the crystal's electronic permittivity, and is half way between at 0.4 Å.", "With r²SCAN, VASP also relaxed the states that are stable or nearly so in a larger supercell, of 128 atoms whose images lie 16.0 Å apart, and corrected them likewise. That changed their energies by +0.81 eV at +1, +0.23 eV at 0 and −0.18 eV at −1. DD-RSH-CAM wasn't run in that cell, and its energies at those charges are given the same changes. A still larger cell might move a level by up to as much again, either way.", "As the Fermi level rises through the gap, the defect's charge goes from +1 to 0, then −1. (+1/0) lies 0.45 eV above the valence-band top and 1.07 eV below the conduction-band bottom. (0/−1) lies 0.75 eV above the valence-band top and 0.78 eV below the conduction-band bottom.", "Counting from the valence-band top, the study from r²SCAN's energies, in HSE06's gap of 1.4 eV, has (+1/0) at 0.28 eV; (0/−1) at 0.62 eV. That puts (+1/0) 1.07 eV and (0/−1) 0.73 eV below HSE06's conduction-band bottom.", "At a charge of −1, it has 4 As at 2.91 to 3.02 Å and 2 Ga at 3.32 to 3.40 Å, where Ga had 4 As at 2.45 Å, and lies 1.1 Å off the site, and one As atom has moved 1.4 Å away from the defect's site. At a charge of 0, with one unpaired electron and 53% of the atoms' spin on two As, it has 4 As at 2.93 to 3.06 Å and 4 Ga at 3.49 Å, where Ga had 4 As at 2.45 Å, and lies 1.2 Å off the site, and 2 As atoms have moved 1.0 Å away from the defect's site. At a charge of +1, it has 6 As at 2.98 to 3.39 Å and 4 Ga at 3.46 Å, where Ga had 4 As at 2.45 Å, and lies 1.3 Å off the site, and 2 As atoms have moved 1.0 Å away from the defect's site.", "The defect's own relaxation in DD-RSH-CAM gained 0.02 eV at +1, 0.01 eV at 0 and 0.01 eV at −1.", "At a charge of 0 the defect can capture an electron from the conduction-band bottom, which frees 0.78 eV. The atoms then move, by 10.5 amu^½ Å in mass-weighted distance, and give 0.35 eV to phonons, so the emission peaks at 0.43 eV. Of that relaxation, 0.03 eV is the correction for the cell's size, mostly for the ions' polarisation beyond it. The motion and its forces are only those within the cell. By the forces that set off that motion, the phonons' mean energy is 19 meV, and so the Huang–Rhys factor is 18. That makes the band 0.19 eV wide at half its height in the cold, and 0.32 eV at 300 K. The two states' parabolas cross 0.13 eV up, which is the classical barrier to capture without light. Any error in DD-RSH-CAM's gap passes into these energies. Stiff modes rule the phonons' mean energy, and far softer ones the atoms' motion, so that Huang–Rhys factor can't be trusted. This hybrid's light wasn't checked against measurement.", "This Ba has no valence electron left to give once the defect's charge is −1, so at +1 the further holes are on the host's atoms. At a charge of +1 the larger supercell changed the energy by far more than is usual, so the two cells may have relaxed to different structures, and the energies and levels there are less sure. Only the nearest neighbours are listed, so longer bonds may be left out.", "The functionals r²SCAN, HSE06 and DD-RSH-CAM agree that this defect can turn positive (a donor level) or negative (an acceptor level), and that it is stable at a charge of +1, 0 and −1. A level counts here however deep it is, and needn't dope the crystal. Of the levels that can be compared, (+1/0) differs most: r²SCAN, HSE06 and DD-RSH-CAM put it 21%, 30% and 29% of the way up their gaps, and differ by 9% of the gap. These results aren't independent: each hybrid starts from r²SCAN's structures and spins and tries no other charge, and r²SCAN takes HSE06's band edges.", "Across a series of dopants on Ga's site in this crystal, r²SCAN, HSE06 and DD-RSH-CAM mostly agree on the trend of the levels that all three give as values. Among 19 dopants, 142 pairs of those levels have the same charges and lie at least 5% of the gap apart in some functional, and all three put 128 of these pairs in the same order. That leaves out any level that one of them doesn't settle, on which they may agree less. On whether a dopant can turn positive, negative, both or neither anywhere in the gap, they agree for 26 of the 29 whose stable charges all three give.", "The remaining notes are on the crystal's structure and ground state.", "At its size, the gap in r²SCAN is typically 20 to 40% too narrow, by our tests, and can be under half the real one."]}, "run_times": {"this_property": ["Our DFT code, r²SCAN DFPT permittivity and Born charges with their ground state (2 atoms, 8×8×8 k-mesh, further k-points of its own for the field's response): 8 s on 4 vCPUs (Intel Xeon).", "Our DFT code, RPA@r²SCAN dielectric matrix at one q-point with its ground state (2 atoms, 2×2×2 k-mesh, 408 empty bands, 150 eV screening cutoff): 3 s on 4 vCPUs (Intel Xeon).", "Our DFT code, DD-RSH-CAM single point (2 atoms, 7×7×7 k-mesh): 7 s on 16 vCPUs (Intel Xeon).", "Our DFT code, DD-RSH-CAM's screened stand-in single point with band energies (2 atoms, 7×7×7 k-mesh, bands at 1 k-point): 9 s on 16 vCPUs (Intel Xeon).", "Our DFT code, r²SCAN single point (2 atoms, 6×6×6 k-mesh): 3 s on 4 vCPUs (AMD EPYC).", "Our DFT code, HSE06 single point with band energies (2 atoms, 7×7×7 k-mesh, bands at 1 k-point): 8 s on 16 vCPUs (AMD EPYC).", "Our DFT code, r²SCAN single point with band energies (2 atoms, 7×7×7 k-mesh, bands at 4 k-points): 4 s on 4 vCPUs (AMD EPYC).", "Our DFT code, r²SCAN DFPT Γ-point phonons, permittivity and Born charges with their ground state (2 atoms, 8×8×8 k-mesh, further k-points of its own for the field's response): 16 s on 4 vCPUs (Intel Xeon).", "pydefect, finite-size charge corrections, 22 runs: 2 to 3 s each on 4 vCPUs, summing to 48 s.", "Its runs, timed or not, include those on the perfect crystal, and the semilocal search for the defect's structures."]}}